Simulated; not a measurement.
{"material": "amorphous As₂₄S₇₆", "nominal_atomic_percent": {"As": 24.0, "S": 76.0}, "how_its_cells_were_made": "A learned potential (a NEP) cooled 6 melts of about 100 atoms (starting temperature 1200 K) at 0.7 K/ps, under 0.3 GPa, and another, PET-MAD, annealed them. VASP, in r²SCAN+rVV10 without spin, then relaxed each glass's atoms and volume at 0 K. The melts were cooled under a load, which was chosen to bring six trial glasses near their measured densities. So fast a quench leaves more disorder than a real glass has, and the composition may really crystallise or unmix.", "cell": "Number 1 of 6. One cell's values scatter about the glass's.", "atoms_in_the_cell": {"As": 24, "S": 76}, "structure": {"method": "A learned potential's quench, last relaxed in r²SCAN+rVV10 by our DFT code.", "cubic_cell_side_angstrom": 13.965, "positions_angstrom": {"As": [[2.47, 10.61, 3.05], [8.4, 5.96, 6.51], [2.78, 0.54, 8.15], [5.76, 10.2, 12.39], [1.08, 9.69, 0.05], [10.86, 3.27, 8.25], [9.34, 4.77, 12.37], [2.55, 2.26, 10.82], [10.78, 7.2, 0.82], [12.49, 9.22, 11.63], [1.61, 2.91, 4.71], [6.52, 12.54, 8.01], [2.72, 5.83, 11.33], [8.25, 9.91, 9.48], [1.53, 9.71, 6.13], [4.18, 9.41, 10.03], [10.46, 12.1, 10.85], [6.35, 1.95, 13.85], [12.59, 10.09, 8.18], [8.48, 0.02, 3.26], [11.6, 0.77, 2.2], [5.13, 4.58, 6.86], [13.47, 12.47, 0.54], [13.69, 1.97, 8.81]], "S": [[6.63, 3.39, 12.09], [2.66, 1.91, 1.59], [5.63, 12.05, 3.37], [6.67, 0.16, 12.35], [3.4, 9.55, 4.83], [8.94, 5.07, 10.11], [8.6, 10.91, 4.28], [12.67, 12.71, 11.65], [12.07, 2.87, 3.13], [4.9, 4.32, 9.12], [3.36, 12.31, 7.82], [2.8, 3.97, 1.7], [13.56, 3.56, 1.92], [8.63, 7.04, 4.48], [3.24, 3.85, 12.25], [10.59, 0.1, 4.11], [13.46, 13.48, 2.6], [5.46, 7.93, 1.44], [3.98, 8.77, 12.24], [1.73, 11.86, 0.24], [2.18, 8.76, 1.79], [12.24, 8.33, 9.59], [5.31, 6.97, 3.22], [4.71, 4.54, 1.12], [7.16, 5.16, 12.96], [0.03, 1.35, 5.34], [8.09, 2.24, 2.76], [8.97, 3.12, 9.46], [8.42, 2.23, 0.73], [10.5, 12.33, 0.75], [13.37, 2.75, 10.99], [9.78, 13.44, 13.24], [13.01, 10.27, 0.93], [3.15, 5.51, 6.19], [12.85, 7.56, 6.23], [9.94, 5.41, 1.92], [2.56, 0.67, 12.46], [7.73, 12.9, 13.52], [1.91, 3.96, 6.73], [6.21, 6.57, 6.78], [4.22, 0.97, 9.9], [12.99, 6.57, 0.73], [9.48, 9.73, 2.76], [10.97, 11.61, 8.6], [13.46, 4.78, 10.56], [2.17, 8.28, 7.78], [12.96, 4.58, 0.23], [4.86, 12.72, 6.47], [10.18, 6.85, 12.61], [10.46, 10.17, 11.96], [8.11, 3.75, 6.05], [10.39, 6.24, 3.76], [8.28, 9.91, 1.12], [1.27, 5.23, 9.66], [7.41, 8.05, 0.79], [1.41, 1.41, 0.01], [13.67, 11.17, 10.91], [8.25, 13.54, 6.8], [2.53, 13.76, 4.26], [0.8, 0.02, 9.22], [1.96, 9.39, 9.51], [11.64, 1.13, 8.35], [4.45, 11.24, 1.96], [10.06, 3.15, 6.07], [0.34, 8.13, 4.91], [4.55, 6.14, 10.0], [1.15, 13.62, 5.76], [3.45, 1.54, 4.84], [7.35, 0.54, 5.22], [6.8, 10.29, 7.76], [4.76, 11.49, 10.82], [7.09, 8.81, 11.09], [8.2, 12.02, 10.29], [5.81, 4.97, 2.79], [11.46, 9.08, 6.43], [6.64, 10.49, 4.41]]}}, "density": {"method": "The volume that VASP's r²SCAN+rVV10 gave after the learned potential's quench.", "known_error": "It was about 4% under the measured density in 32 chalcogenide glasses and films.", "g_per_cm3": 2.58}, "thermal_conductivity": {"method": "Calculated by the harmonic theory of Allen and Feldman, in r²SCAN+rVV10 without spin, by our plane-wave PAW DFT code. That relaxed the cell's atoms again at its volume, to 0.003 eV/Å, and found its force constants by perturbation theory, at 300 eV and Γ. They were interpolated to 4×4×4 wavevectors. The long-ranged forces of the Born charges are left out in this cell, where the filled and empty levels at that k-point, which may be a defect's, lie within 0.5 eV, and the levels there are smeared by 0.05 eV. A mode's diffusivity sums its couplings to the others by the heat flux, and we gave that sum's delta function a Gaussian's standard deviation of 0.58 meV, which is four spacings of the lower half of the modes. The modes have Bose–Einstein statistics, and the structure is frozen at every temperature. Anharmonicity, the long free paths of sound waves, any electrons' heat and a film's interfaces are left out.", "known_error": "It usually reads low, and it failed its check on changes. For about 35 chalcogenide glasses and films at room temperature, it gave a median of about 0.75 of the measured value, and 0.6 to 1.15 for eight in ten. Most bulk selenides read about 0.7, as did Ge₂Sb₂Te₅, the best-measured film, while one laboratory's films and two Te-rich glasses mostly read high. It followed the changes among bulk Ge–Ga–Se glasses, but among like tellurides it did worse than assuming none. Other temperatures are unchecked, and many such glasses soften or crystallise below 600 K.", "cautions": ["Some of these results are doubtful; see the notes after them."], "at_300_k_w_per_m_k": 0.162, "along_x_y_and_z_at_300_k_w_per_m_k": [0.178, 0.118, 0.189], "by_temperature_w_per_m_k": {"100 K": 0.14, "150 K": 0.151, "200 K": 0.157, "250 K": 0.16, "300 K": 0.162, "400 K": 0.164, "500 K": 0.165, "600 K": 0.165}, "notes_on_the_results": {"cautions": ["In this cell, some interpolated modes away from Γ are imaginary, and are left out."]}}, "run_times": ["r²SCAN+rVV10 relaxation, perturbation theory and Allen–Feldman sums in our DFT code (100 atoms): 546 s on 16 vCPUs (AMD EPYC)."]}